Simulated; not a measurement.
{"formula": "Rb2CdHf3O8", "space_group": "R3m", "property": "refractive index and optical absorption", "method": {"name": "r²SCAN by independent particles, moved to HSE06's gap, without excitons, local fields, phonons or spin–orbit coupling", "program": "dft", "known_error": "In our tests on 54 crystals with direct gaps over 1.2 eV, it missed the refractive index measured below the gap by 3% on average, while Abbe numbers were about a quarter too high, and absorption near the edge was often only half the measured."}, "notes": ["The remaining notes are on the crystal's structure and ground state.", "The gap in r²SCAN is typically 20 to 30% too narrow, by our tests."], "values": {"refractive_index_at_long_wavelengths": 1.79, "electronic_permittivity": 3.22, "refractive_index_at_589_nm": 1.82, "refractive_index_at_589_nm_by_polarisation": {"across c": 1.87, "along c": 1.73}, "birefringence_at_long_wavelengths": 0.123, "birefringence_at_589_nm": 0.133, "abbe_number": 40, "onset_of_direct_absorption_at_1_per_μm_eV": 5.15, "onset_above_band_gap_eV": 0.36, "onset_of_direct_absorption_at_10_per_μm_eV": 5.9, "direct_absorption_at_589_nm_per_μm": 0, "efficiency_of_an_ideal_solar_cell_0.5_μm_thick_by_direct_absorption_percent": 0.0}, "structure": {"cell": {"a": 6.499, "c": 20.436}, "sites": [["Rb", "3a", 0, 0, 0], ["Rb", "3a", 0, 0, 0.3542], ["Cd", "3a", 0, 0, 0.5233], ["Hf", "9b", 0.1664, 0.8336, 0.8329], ["O", "3a", 0, 0, 0.2183], ["O", "3a", 0, 0, 0.7821], ["O", "9b", 0.1557, 0.8443, 0.1172], ["O", "9b", 0.1858, 0.8142, 0.5544]], "relaxed_in": "r²SCAN", "starting_structure": "a calculated one from the Alexandria database"}, "ground_state": {"method": "r²SCAN", "program": "dft", "energy_above_hull_meV_per_atom": 69, "magnetic_order": "none"}, "notes_on_the_results": {"notes": ["Every transition is moved up by 0.95 eV, which makes the least direct gap 5.11 eV, as in HSE06. The band gap in HSE06 is 4.79 eV, and without phonons nothing is absorbed between the two.", "The transition across r²SCAN's least direct gap, at Γ, is allowed: its Kane energy 2|p|²/m is 1.91 eV, as a mean over polarisations (2.9 across c and 0.00 along c). That is summed over the 2 transitions within about 0.03 eV of the lowest.", "Some polarisation reaches 1 per μm at 5.13 eV, and at 5.59 eV all of them do, a spread of 0.46 eV. By axis, it is first reached at 5.13 eV across c and 5.59 eV along c.", "Up to 12 eV, the mean ε₂, smoothed by 0.1 eV, has peaks of 3.1 at 6.8 eV, 3.5 at 7.7 eV, 3.5 at 8.2 eV and 3.6 at 9.9 eV.", "The onsets share the error of HSE06's gap. In our tests on crystals other than halides to which it gave 4 to 6 eV, HSE06 missed 14 measured band gaps by 0.4 eV on average, nearly always too narrow, and 28 edges of absorption by as much, either way."]}, "run_times": {"this_property": ["HSE06 single point with band energies (14 atoms, 25 k-points, bands at 3 k-points): 18 s on 16 vCPUs (AMD EPYC).", "r²SCAN single point with independent-particle optics (14 atoms, 108 k-points, 147 bands, k·p interpolation between the k-points): 89 s on 4 vCPUs (Intel Xeon).", "r²SCAN single point with independent-particle optics (14 atoms, 108 k-points, 1 k-point for the optics, 43 empty bands): 38 s on 4 vCPUs (Intel Xeon).", "Together these used 13 vCPU-minutes."]}}